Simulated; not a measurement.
{"formula": "GeAsSe", "space_group": "Pnna", "property": "relaxed structure and formation energy", "method": {"name": "r²SCAN+rVV10", "program": "dft", "known_error": "On layered crystals in our tests, it missed measured formation enthalpies by 0.08 eV per atom and volumes by 1.9% on average. Its competing phases and elements may have used one too. Put on one zero, their energies agreed within 0.13 meV per atom in nine of ten, but about one magnetic run in fifty ended in another state."}, "notes": ["A learned potential took the relaxation's first steps, and DFT finished it. No distortion of lower symmetry was looked for, except any that an order of spins or orbitals brings, so the crystal may be unstable against one.", "The hull is built from a list of measured and predicted phases of these elements, in the same method. Most of those were relaxed by a learned potential and then loosely by DFT, which in a few left the potential's cell as it was.", "A label such as Ge1 counts that element's sites, in the structure's order.", "The formation energy is relative to diamond Ge, grey As and trigonal Se.", "Our list of phases has no other structure of this formula, so none was compared.", "The gap in r²SCAN+rVV10 is typically 20 to 30% too narrow, by our tests."], "values": {"formation_energy_eV_per_atom": -0.203, "energy_above_hull_meV_per_atom": 0, "cohesive_energy_eV_per_atom": 3.48, "band_gap_eV": 1.81, "gap_is_direct": false, "least_direct_gap_eV": 1.89, "density_g_per_cm3": 4.88, "volume_Å3_per_atom": 25.7, "magnetic_order": "none", "dimensions_of_bonding": 2, "is_polar": false, "nearest_neighbours_Å": {"Ge–Se": 2.36, "Ge–As": 2.45}, "neighbours": {"Ge1": "2 Se at 2.36 Å and 2 As at 2.47 Å [GeSe₂As₂ tetrahedron, angles 99 to 115°]", "Ge2": "2 Se at 2.38 Å and 2 As at 2.45 Å [GeSe₂As₂ tetrahedron, angles 98 to 127°]", "As": "2 Ge at 2.45 and 2.47 Å and 1 As at 2.46 Å", "Se": "2 Ge at 2.36 and 2.38 Å (93° apart)"}, "shortest_distances_of_other_pairs_Å": {"Ge–Ge": 3.45}, "lowest_mixture_of_other_formulas": [{"formula": "GeAs2", "space_group": "Pbam", "share_of_atoms": 0.5, "formation_energy_eV_per_atom": -0.059, "structure_is_from": "the Materials Project"}, {"formula": "GeSe2", "space_group": "I-42d", "share_of_atoms": 0.5, "formation_energy_eV_per_atom": -0.301, "structure_is_from": "the Materials Project"}], "energy_above_that_mixture_meV_per_atom": -23}, "measured": ["Measured at an unlisted temperature: a = 5.062 Å, b = 10.117 Å and c = 11.687 Å (Hulliger and Siegrist, Materials Research Bulletin 16, 1245, 1981; COD 1524563). The relaxed volume is 3.1% larger. In the measured cell, the relaxed fractional coordinates put every atom within 0.04 Å of its measured place.", "Measured: density 5.03 g/cm³ (X-ray density, X-ray diffraction).", "Measured: volume 24.94 Å³/atom (diffraction)."], "structure": {"cell": {"a": 5.085, "b": 10.188, "c": 11.907}, "sites": [["Ge", "4c", 0.25, 0, 0.2343], ["Ge", "4d", 0.7052, 0.25, 0.25], ["As", "8e", 0.0785, 0.5855, 0.8688], ["Se", "8e", 0.0716, 0.6566, 0.39]], "relaxed_in": "r²SCAN+rVV10", "before_relaxation": {"source": "a measured one from the Crystallography Open Database", "space_group": "Pnna", "cell": {"a": 5.062, "b": 10.117, "c": 11.687}, "sites": [["Ge", "4c", 0.25, 0, 0.236], ["Ge", "4d", 0.7127, 0.25, 0.25], ["As", "8e", 0.0781, 0.5852, 0.8718], ["Se", "8e", 0.0712, 0.6565, 0.3909]]}}, "notes_on_the_results": {"notes": ["Through its 2 As and 2 Se, each Ge shares corners with 4 Ge (Ge–Se/As–Ge 93 to 100°).", "The strongest bonds, judged by their lengths, form layers, and the shortest contact between those is Se–Se at 3.65 Å.", "No moments survive from a start with parallel spins.", "The band gap is indirect, from a point near k = (0.29, 0, 0) to a point near k = (0.26, 0.35, 0.5). The least direct gap lies at a point near k = (0.3, 0.35, 0.5). Here k is in the reciprocal axes of the conventional cell."]}, "run_times": {"relaxation_and_ground_state": ["r²SCAN+rVV10 single point (24 atoms, 16 k-points, spin-polarised): 35 s on 4 vCPUs (Intel Xeon 6975P-C).", "r²SCAN+rVV10 relaxation (24 atoms, 16 k-points, 8 steps): 51 s on 4 vCPUs (AMD EPYC 9R45).", "r²SCAN+rVV10 relaxation (24 atoms, 72 k-points, 2 steps): 16 s on 16 vCPUs (Intel Xeon).", "r²SCAN+rVV10 single point with band energies, 3 runs (24 atoms, 16 k-points): from 11 s (bands at 36 k-points) to 13 s (bands at 52 k-points) on 16 vCPUs (AMD EPYC), summing to 36 s.", "Together these used 20 vCPU-minutes."]}}